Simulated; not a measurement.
{"formula": "WMnRh6", "space_group": "P4/mmm", "property": "Bader charges", "method": {"name": "r²SCAN, with Bader's analysis of the density", "program": "our DFT code", "known_error": "In our tests on over 100 crystals, our DFT code's and VASP's mean charges of an element differed by 0.01 e in the median, and by about 0.3 e at most, in perchlorates, where our DFT code's match a calculation with all the electrons."}, "notes": ["A Bader charge is not an oxidation state: in a salt it's usually smaller, and in an alloy it also counts how the atoms share the space.", "Our own script averages the atoms' charges, and gives any maximum of the density on a bond between two like atoms of a non-metal or metalloid to those atoms.", "Electrons between the atoms, as in an electride, count as an atom's unless the density has a maximum there.", "The values leave out spin–orbit coupling.", "The remaining notes are on the crystal's structure and ground state.", "r²SCAN can give a metal moments that are too large, or that the real one lacks, and can choose the wrong order."], "structure": {"cell": {"a": 5.406, "c": 3.814}, "sites": [["W", "1a", 0, 0, 0], ["Mn", "1c", 0.5, 0.5, 0], ["Rh", "2f", 0, 0.5, 0], ["Rh", "4k", 0.2466, 0.2466, 0.5]], "relaxed_in": "r²SCAN", "starting_structure": "a calculated one from the Alexandria database"}, "values": {"mean_charges_e": {"W": 1.15, "Mn": 0.91, "Rh": -0.34}, "mean_basin_volumes_Å3": {"W": 12.8, "Mn": 10.1, "Rh": 14.8}}, "ground_state": {"method": "r²SCAN", "program": "our DFT code", "energy_above_hull_meV_per_atom": 0, "magnetic_order": "ferromagnetic"}, "run_times": {"this_property": ["Our DFT code, r²SCAN single point with Bader charges (8 atoms, 896 k-points, spin-polarised): 97 s on 4 vCPUs (AMD EPYC)."]}}